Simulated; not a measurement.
{"formula": "Tl2Fe(CO3)2", "space_group": "C2/m", "property": "relaxed structure and formation energy", "method": {"name": "r²SCAN+U+rVV10 (U = 2.5 eV on Fe)", "program": "our DFT code", "known_error": "On oxides and halides with a U in our tests, it missed measured formation enthalpies by 0.03 eV per atom and volumes by 2% on average. Its competing phases and elements may have used any of our builds. Put on one zero, their energies agreed within 0.13 meV per atom in nine of ten, but about one magnetic run in fifty ended in another state."}, "notes": ["A learned potential took the relaxation's first steps, and DFT finished it. No distortion of lower symmetry was looked for, except any that an order of spins or orbitals brings, so the crystal may be unstable against one.", "The values with spin–orbit coupling rest on a further run, with no atom moved and the spins started along c. All the others leave it out. In our tests on six compounds, our DFT code and VASP differed by 0.01 eV per atom on average in the coupling's effect on the formation energy.", "The hull is built from a list of measured and predicted phases of these elements, in the same method. Most of those were relaxed by a learned potential and then loosely by DFT, which in a few left the potential's cell as it was.", "The energies of the metals with a U, and of O₂, F₂ and Cl₂, each have a shift that is fitted to measured formation enthalpies.", "A label such as O1 counts that element's sites, in the structure's order.", "Our list of phases has no other structure of this formula, so none was compared.", "Its gap is called direct or indirect in the zone of the magnetic cell, which is twice as large as the crystal's primitive cell and folds its bands.", "In our tests on oxides, the gap in r²SCAN with a U missed measured ones by 0.5 eV on average, and was about as often too wide as too narrow.", "With spin–orbit coupling a gap in r²SCAN+U+rVV10 is usually too narrow, so it needn't be nearer the real one than the gap without.", "r²SCAN+U+rVV10 can choose the wrong magnetic order, or give one to a crystal that really has none.", "With a U, an order of the d orbitals can distort a crystal far more than it really does."], "caution": "Some of these results are doubtful; see the notes after them.", "structure": {"cell": {"a": 9.009, "b": 5.204, "c": 7.052, "beta": 116.11}, "sites": [["Tl", "4i", 0.2122, 0, 0.6344], ["Fe", "2a", 0, 0, 0], ["C", "4i", 0.3937, 0, 0.1895], ["O", "4i", 0.2531, 0, 0.1973], ["O", "8j", 0.034, 0.2855, 0.8057]], "relaxed_in": "r²SCAN+U+rVV10 (U = 2.5 eV on Fe)", "before_relaxation": {"source": "a calculated one from the Alexandria database", "space_group": "R-3m", "cell": {"a": 5.228, "c": 21.279}, "sites": [["Tl", "6c", 0, 0, 0.2188], ["Fe", "3a", 0, 0, 0], ["C", "6c", 0, 0, 0.392], ["O", "18h", 0.1435, 0.8565, 0.6061]]}}, "values": {"formation_energy_eV_per_atom": -1.401, "energy_above_hull_meV_per_atom": 20, "band_gap_eV": 2.47, "gap_is_direct": false, "least_direct_gap_eV": 2.59, "density_g_per_cm3": 6.54, "volume_Å3_per_atom": 13.49, "magnetic_order": "antiferromagnetic", "kind_of_order_is_decided_in_this_method": true, "net_moment_μB_per_formula_unit": 0.0, "formation_energy_with_spin_orbit_eV_per_atom": -1.369, "band_gap_with_spin_orbit_eV": 2.27, "dimensions_of_bonding": 3, "is_polar": false, "nearest_neighbours_Å": {"C–O": 1.28, "Fe–O": 2.08, "Tl–O": 2.82}, "neighbours": {"Tl": "9 O (6 at 2.82 to 2.83 and 3 at 3.26 to 3.27 Å) and 3 Tl (1 at 3.44 and 2 at 3.46 Å) [3 more O at 3.76 to 3.82 Å]", "Fe": "6 O (2 at 2.08 and 4 at 2.13 Å) [FeO₆ octahedron]", "C": "3 O (2 at 1.28 and 1 at 1.29 Å)", "O1": "1 C at 1.29 Å, 1 Fe at 2.08 Å (C–O–Fe 141°) and 3 Tl (2 at 2.82 and 1 at 3.26 Å)", "O2": "1 C at 1.28 Å, 1 Fe at 2.13 Å (C–O–Fe 143°) and 3 Tl (1 at 2.82, 1 at 2.83 and 1 at 3.27 Å)"}, "shortest_distances_of_other_pairs_Å": {"Tl–C": 3.2, "Tl–Fe": 3.78}, "lowest_mixture_of_other_formulas": [{"formula": "Tl2CO3", "space_group": "C2/m", "share_of_atoms": 0.545, "formation_energy_eV_per_atom": -1.269, "structure_is_from": "the Materials Project"}, {"formula": "FeCO3", "space_group": "C2/c", "share_of_atoms": 0.455, "formation_energy_eV_per_atom": -1.604, "structure_is_from": "the Materials Project"}], "energy_above_that_mixture_meV_per_atom": 20}, "notes_on_the_results": {"notes": ["The crystal's relaxation began in space group R-3m with 11 atoms in the primitive cell, and didn't keep that symmetry.", "Through its 9 O, Tl shares faces with 3 Tl and 1 Fe, edges with 3 Fe and 3 C, and corners with 6 Tl and 3 C. Through its 6 O, Fe shares faces with 2 Tl, edges with 6 Tl, and corners with 6 C. Through its 3 O, C shares edges with 3 Tl, and corners with 3 Tl and 3 Fe.", "The formation energy is relative to hcp Tl, Fe's fitted energy, graphite and O₂'s fitted energy.", "Occupations of the d shells' natural orbitals, out of 1 for each spin, with U = 2.5 eV on Fe: Fe, majority 1.00 × 3, 0.99 × 2 and minority 0.98, 0.09, 0.08, 0.04, 0.03.", "The electrons with a U may settle in several states, and this is the lowest that a search found in this cell. The orbitals with a U have less symmetry than the starting structure, and the atoms were free to follow."]}, "run_times": {"relaxation_and_ground_state": ["The learned potential PET-OMat, first guess at the structure, which DFT may not use (11 atoms): 9 s on 4 vCPUs (Intel Xeon).", "Our DFT code, r²SCAN+U+rVV10 single point, 14 runs: from 6 s (11 atoms, 48 k-points, light settings) to 21 s (11 atoms, 128 k-points, spin-polarised, light settings) on 4 vCPUs (Intel Xeon), summing to 3.3 min.", "Our DFT code, r²SCAN+U+rVV10 single point, 7 runs (22 atoms, spin-polarised, light settings): from 5 s (18 k-points) to 21 s (64 k-points) on 16 vCPUs (Intel Xeon), summing to 91 s.", "Our DFT code, r²SCAN+U+rVV10 search for the lowest filling of the orbitals, 3 runs (spin-polarised, light settings): from 52 s (11 atoms, 18 k-points) to 93 s (11 atoms, 16 k-points) on 4 vCPUs (Intel Xeon), summing to 3.8 min.", "Our DFT code, r²SCAN+U+rVV10 relaxation, 8 runs (spin-polarised): from 9 s (11 atoms, 75 k-points, 2 steps) to 4.1 min (22 atoms, 144 k-points, 12 steps) on 16 vCPUs (Intel Xeon), summing to 7.7 min.", "Our DFT code, r²SCAN+U+rVV10 single point with band energies, 4 runs (22 atoms, spin-polarised): from 6 s (24 k-points, bands at 15 k-points) to 45 s (144 k-points, bands at 60 k-points) on 16 vCPUs, summing to 2.2 min.", "Our DFT code, r²SCAN+U+rVV10+SOC single point with band energies, 2 runs (22 atoms, 24 k-points): 60 s (bands at 15 k-points) and 99 s (with a search for the band edges over many further k-points) on 16 vCPUs (Intel Xeon).", "Together these used 4.2 vCPU-hours."]}}